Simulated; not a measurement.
{"formula": "La4CoSn2", "space_group": "P2_1/m", "property": "orbital make-up of the electronic states", "method": {"name": "r²SCAN, with Löwdin's projections of the states", "program": "our DFT code", "known_error": "In our tests on 61 crystals, our DFT code and VASP agreed within 0.05 eV on a centre and 1 point on a share nine times in ten, but another choice of orbitals often changes a share by 10 to 60% of itself, and typically moves a centre by 0.1 eV, or by 0.3 for an early metal's d and 0.7 for a metal's p."}, "notes": ["Our DFT code projects the states on free atoms' orbitals, made orthogonal by Löwdin's method, and our own script averages over energy, so counts and shares are approximate.", "A shell's centre is the mean energy of the middle 80% of its filled states, over all its element's atoms, and its marks are the means around their 10% and 90% points. Its count includes its share of the bonds, so a formally empty shell has one too.", "Energies are from the Fermi level, and states are counted down to −12 eV, or −17 for La 5d, Sn 5s and Sn 5p. A shell may have gaps between its marks, so its centre is a mean and needn't be a level. Weight in a distant band can pull a mark far out, and the centre too.", "Densities of states are of both spins, and are converged to about 5%, except beside narrow peaks and in dips. Those at the Fermi level are averaged over about 0.1 eV, so beside a steep edge they take in its tail.", "The rest of the states lies in shells that aren't named, such as most elements' outer s, or in no orbital, as between the atoms. Most metals' empty p shells aren't projected on, so their neighbours' counts and shares take in part of that weight.", "The d shell of La is wide enough to take in part of the neighbours' states, so its weight in the filled states and at the Fermi level can be too high.", "The f shell of La is empty in the free atom, so its count is mixed in from other states, and its weight in the filled states and at the Fermi level depends much on the projection.", "These states are calculated without spin–orbit coupling, which would split Sn 5p.", "The remaining notes are on the crystal's structure and ground state.", "r²SCAN puts the magnetic metals Cr, Fe and Co too low in energy beside many of their compounds, so one that has been made can seem unstable, most of all where that element is among its competing phases."], "structure": {"cell": {"a": 6.505, "b": 7.158, "c": 9.674, "beta": 104.04}, "sites": [["La", "2e", 0.2017, 0.25, 0.0848], ["La", "2e", 0.715, 0.25, 0.6079], ["La", "4f", 0.2256, 0.0013, 0.7449], ["Co", "2e", 0.9742, 0.25, 0.8402], ["Sn", "2e", 0.1956, 0.25, 0.4384], ["Sn", "2e", 0.6491, 0.25, 0.9462]], "relaxed_in": "r²SCAN", "starting_structure": "a calculated one from the Alexandria database"}, "values": {"filled_shells": {"La 5d": {"electrons_per_atom": 2.1, "centre_eV": -1.73, "lower_mark_eV": -4.3, "upper_mark_eV": -0.5}, "La 4f": {"electrons_per_atom": 0.2, "centre_eV": -1.43, "lower_mark_eV": -2.7, "upper_mark_eV": -0.4}, "Co 3d": {"electrons_per_atom": 7.9, "centre_eV": -1.99, "lower_mark_eV": -2.7, "upper_mark_eV": -1.2}, "Sn 5s": {"electrons_per_atom": 1.4, "centre_eV": -7.09, "lower_mark_eV": -7.5, "upper_mark_eV": -5.9}, "Sn 5p": {"electrons_per_atom": 3.0, "centre_eV": -1.72, "lower_mark_eV": -2.9, "upper_mark_eV": -0.7}}, "states_at_the_fermi_level_per_eV_per_atom": 0.51, "mean_states_per_eV_per_atom_in_ranges_from_the_fermi_level": {"−1.5 to 0 eV": 0.91, "−0.3 to 0 eV": 0.35, "0 to 0.3 eV": 0.71, "0 to 1.5 eV": 1.06}, "shares_at_the_fermi_level_percent": {"La 5d": 63, "Sn 5p": 12, "Co 3d": 8, "La 4f": 8, "Sn 5s": 1, "the rest": 8}, "states_at_the_fermi_level_per_eV_per_atom_of_its_element": {"La 5d": 0.55, "La 4f": 0.068, "Co 3d": 0.3, "Sn 5s": 0.01, "Sn 5p": 0.22}}, "ground_state": {"method": "r²SCAN", "program": "our DFT code", "energy_above_hull_meV_per_atom": 62, "magnetic_order": "none"}, "notes_on_the_results": {"notes": ["Within 1.5 eV of the Fermi level the density of states, per eV and atom and averaged over about 0.1 eV, is highest (1.61) at −1.35 eV. It stays above half of that from −2.98 to −0.63 eV, which reaches beyond those 1.5 eV. Within 1.5 eV of the Fermi level it is lowest (0.33) at −0.20 eV."]}, "run_times": {"this_property": ["Our DFT code, r²SCAN single point with density of states (14 atoms, 120 k-points, 693-point k-mesh for the density of states): 88 s on 16 vCPUs (AMD EPYC)."]}}